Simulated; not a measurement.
{"formula": "BaZnAlSi2", "space_group": "I-4m2", "property": "orbital make-up of the electronic states", "method": {"name": "r²SCAN, with Löwdin's projections of the states", "program": "our DFT code", "known_error": "In our tests on 61 crystals, our DFT code and VASP agreed within 0.05 eV on a centre and 1 point on a share nine times in ten, but another choice of orbitals often changes a share by 10 to 60% of itself, and typically moves a centre by 0.1 eV, or by 0.3 for an early metal's d and 0.7 for a metal's p."}, "notes": ["Our DFT code projects the states on free atoms' orbitals, made orthogonal by Löwdin's method, and our own script averages over energy, so counts and shares are approximate.", "A shell's centre is the mean energy of the middle 80% of its filled states, over all its element's atoms, and its marks are the means around their 10% and 90% points. Its count includes its share of the bonds, so a formally empty shell has one too.", "In our tests against measurement (in arXiv:1505.05245 and arXiv:2007.11150), r²SCAN put the d states of Zn and Cd 1.6 to 3.2 eV too high.", "Energies are from the Fermi level, and states are counted down to −17 eV. A shell may have gaps between its marks, so its centre is a mean and needn't be a level. Weight in a distant band can pull a mark far out, and the centre too.", "Densities of states are of both spins, and are converged to about 5%, except beside narrow peaks and in dips. Those at the Fermi level are averaged over about 0.1 eV, so beside a steep edge they take in its tail.", "The rest of the states lies in shells that aren't named, such as most elements' outer s, or in no orbital, as between the atoms. Most metals' empty p shells aren't projected on, so their neighbours' counts and shares take in part of that weight.", "The empty d shell of Ba is projected on for the shares, and not for the counts.", "The d shell of Ba is wide enough to take in part of the neighbours' states, so its weight at the Fermi level can be too high.", "These states are calculated without spin–orbit coupling, which would split Ba 5p."], "values": {"filled_shells": {"Ba 5p": {"electrons_per_atom": 5.9, "centre_eV": -14.03, "lower_mark_eV": -14.3, "upper_mark_eV": -12.3}, "Zn 3d": {"electrons_per_atom": 10.0, "centre_eV": -7.97, "lower_mark_eV": -8.3, "upper_mark_eV": -7.6}, "Al 3p": {"electrons_per_atom": 2.3, "centre_eV": -4.82, "lower_mark_eV": -10.7, "upper_mark_eV": -1.3}, "Si 3p": {"electrons_per_atom": 3.5, "centre_eV": -3.56, "lower_mark_eV": -7.3, "upper_mark_eV": -1.4}}, "states_at_the_fermi_level_per_eV_per_atom": 0.39, "mean_states_per_eV_per_atom_in_ranges_from_the_fermi_level": {"−1.5 to 0 eV": 0.2, "−0.3 to 0 eV": 0.29, "0 to 0.3 eV": 0.42, "0 to 1.5 eV": 0.49}, "shares_at_the_fermi_level_percent": {"Ba 5d": 30, "Si 3p": 24, "Al 3p": 14, "Zn 3d": 1, "the rest": 31}, "states_at_the_fermi_level_per_eV_per_atom_of_its_element": {"Ba 5d": 0.58, "Zn 3d": 0.013, "Al 3p": 0.27, "Si 3p": 0.23}}, "structure": {"cell": {"a": 4.534, "c": 10.179}, "sites": [["Ba", "2a", 0, 0, 0], ["Zn", "2c", 0, 0.5, 0.25], ["Al", "2d", 0, 0.5, 0.75], ["Si", "4e", 0, 0, 0.3762]], "relaxed_in": "r²SCAN", "starting_structure": "a calculated one from the Alexandria database"}, "ground_state": {"method": "r²SCAN", "program": "our DFT code", "energy_above_hull_meV_per_atom": 73, "magnetic_order": "none"}, "notes_on_the_results": {"notes": ["Within 1.5 eV of the Fermi level the density of states, per eV and atom and averaged over about 0.1 eV, is highest (0.59) at +1.30 eV. Within 1.5 eV of the Fermi level it is lowest (0.14) at −0.80 eV."]}, "run_times": {"this_property": ["Our DFT code, r²SCAN single point with density of states, 2 runs (5 atoms, 9×9×9 k-mesh, 16×16×16 k-mesh for the density of states): 42 to 45 s each on 4 vCPUs (AMD EPYC).", "Of these, the runs added for the analysis of the shells (methods run: r²SCAN) used 2.8 vCPU-minutes.", "Of these, the runs added for the analysis of the Fermi level (methods run: r²SCAN) used 3.0 vCPU-minutes.", "A calculation may also rest on runs that weren't added for it."]}}